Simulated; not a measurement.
{"formula": "Sr2Pd3CuGa4", "space_group": "P-4m2", "property": "orbital make-up of the electronic states", "method": {"name": "r²SCAN, with Löwdin's projections of the states", "program": "our DFT code", "known_error": "In our tests on 61 crystals, our DFT code and VASP agreed within 0.05 eV on a centre and 1 point on a share nine times in ten, but another choice of orbitals often changes a share by 10 to 60% of itself, and typically moves a centre by 0.1 eV, or by 0.3 for an early metal's d and 0.7 for a metal's p."}, "notes": ["Our DFT code projects the states on free atoms' orbitals, made orthogonal by Löwdin's method, and our own script averages over energy, so counts and shares are approximate.", "A shell's centre is the mean energy of the middle 80% of its filled states, over all its element's atoms, and its marks are the means around their 10% and 90% points. Its count includes its share of the bonds, so a formally empty shell has one too.", "Energies are from the Fermi level, and states are counted down to −12 eV, or −17 for Ga 4s and Ga 4p. A shell may have gaps between its marks, so its centre is a mean and needn't be a level. Weight in a distant band can pull a mark far out, and the centre too.", "Densities of states are of both spins, and are converged to about 5%, except beside narrow peaks and in dips. Those at the Fermi level are averaged over about 0.1 eV, so beside a steep edge they take in its tail.", "The rest of the states lies in shells that aren't named, such as most elements' outer s, or in no orbital, as between the atoms. Most metals' empty p shells aren't projected on, so their neighbours' counts and shares take in part of that weight.", "The empty d shell of Sr is projected on for the shares, and not for the counts.", "The d shell of Sr is wide enough to take in part of the neighbours' states, so its weight at the Fermi level can be too high."], "values": {"filled_shells": {"Pd 4d": {"electrons_per_atom": 9.4, "centre_eV": -3.39, "lower_mark_eV": -4.6, "upper_mark_eV": -2.2}, "Cu 3d": {"electrons_per_atom": 9.7, "centre_eV": -3.15, "lower_mark_eV": -3.9, "upper_mark_eV": -2.6}, "Ga 4s": {"electrons_per_atom": 1.4, "centre_eV": -6.36, "lower_mark_eV": -8.3, "upper_mark_eV": -1.4}, "Ga 4p": {"electrons_per_atom": 2.3, "centre_eV": -2.6, "lower_mark_eV": -5.6, "upper_mark_eV": -0.3}}, "states_at_the_fermi_level_per_eV_per_atom": 0.47, "mean_states_per_eV_per_atom_in_ranges_from_the_fermi_level": {"−1.5 to 0 eV": 0.42, "−0.3 to 0 eV": 0.48, "0 to 0.3 eV": 0.45, "0 to 1.5 eV": 0.42}, "shares_at_the_fermi_level_percent": {"Ga 4p": 50, "Sr 4d": 20, "Pd 4d": 14, "Ga 4s": 6, "Cu 3d": 2, "the rest": 8}, "states_at_the_fermi_level_per_eV_per_atom_of_its_element": {"Sr 4d": 0.47, "Pd 4d": 0.22, "Cu 3d": 0.11, "Ga 4s": 0.066, "Ga 4p": 0.59}}, "structure": {"cell": {"a": 4.428, "c": 10.064}, "sites": [["Sr", "2g", 0, 0.5, 0.2448], ["Pd", "1a", 0, 0, 0], ["Pd", "2g", 0, 0.5, 0.6294], ["Cu", "1b", 0.5, 0.5, 0], ["Ga", "1c", 0.5, 0.5, 0.5], ["Ga", "1d", 0, 0, 0.5], ["Ga", "2g", 0, 0.5, 0.8838]], "relaxed_in": "r²SCAN", "starting_structure": "a calculated one from the Alexandria database"}, "ground_state": {"method": "r²SCAN", "program": "our DFT code", "energy_above_hull_meV_per_atom": 32, "magnetic_order": "none"}, "notes_on_the_results": {"notes": ["Within 1.5 eV of the Fermi level the density of states, per eV and atom and averaged over about 0.1 eV, is highest (0.53) at +0.45 eV. Within 1.5 eV of the Fermi level it is lowest (0.33) at −1.25 eV."]}, "run_times": {"this_property": ["Our DFT code, r²SCAN single point with density of states, 2 runs (10 atoms, 256 k-points, 1,575-point k-mesh for the density of states): 34 to 36 s each on 16 vCPUs (AMD EPYC).", "Of these, the runs added for the analysis of the shells (methods run: r²SCAN) used 9.6 vCPU-minutes.", "Of these, the runs added for the analysis of the Fermi level (methods run: r²SCAN) used 9.1 vCPU-minutes.", "A calculation may also rest on runs that weren't added for it."]}}